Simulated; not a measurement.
{"formula": "C8H4CuN4NiS4", "space_group": "P4_2/mmc", "property": "orbital make-up of the electronic states", "method": {"name": "r²SCAN+rVV10, with Löwdin's projections of the states", "program": "our DFT code", "known_error": "In our tests on 61 crystals, our DFT code and VASP agreed within 0.05 eV on a centre and 1 point on a share nine times in ten, but another choice of orbitals often changes a share by 10 to 60% of itself, and typically moves a centre by 0.1 eV, or by 0.3 for an early metal's d and 0.7 for a metal's p."}, "notes": ["Our DFT code projects the states on free atoms' orbitals, made orthogonal by Löwdin's method, and our own script averages over energy, so counts and shares are approximate.", "A shell's centre is the mean energy of the middle 80% of its filled states, over all its element's atoms, and its marks are the means around their 10% and 90% points. Its count includes its share of the bonds, so a formally empty shell has one too.", "What a shell has below the lowest energy that is counted, as in the 2s bands of N, O and F, is left out, so its count can be short.", "Energies are from the Fermi level, and states are counted down to −12 eV. A shell may have gaps between its marks, so its centre is a mean and needn't be a level. Weight in a distant band can pull a mark far out, and the centre too.", "Densities of states are of both spins, and are converged to about 5%, except beside narrow peaks and in dips. Those at the Fermi level are averaged over about 0.1 eV, so beside a steep edge they take in its tail.", "The rest of the states lies in shells that aren't named, such as most elements' outer s, or in no orbital, as between the atoms. Most metals' empty p shells aren't projected on, so their neighbours' counts and shares take in part of that weight.", "The remaining notes are on the crystal's structure and ground state.", "Without a U, r²SCAN+rVV10 can turn an insulating salt or complex with moments into a metal.", "r²SCAN+rVV10 can give a metal moments that are too large, or that the real one lacks, and can choose the wrong order."], "caution": "The crystal's structure or ground state is in some doubt; see the notes after the results.", "structure": {"cell": {"a": 6.797, "c": 16.152}, "sites": [["Cu", "2e", 0, 0, 0.25], ["Ni", "2c", 0, 0.5, 0], ["C", "8o", 0, 0.399, 0.3285], ["C", "8o", 0, 0.395, 0.1853], ["N", "8o", 0, 0.2961, 0.2569], ["H", "8o", 0, 0.3154, 0.3853], ["S", "8o", 0, 0.273, 0.0927]], "relaxed_in": "r²SCAN+rVV10", "starting_structure": "a measured one from the Crystallography Open Database"}, "values": {"filled_shells": {"Cu 3d": {"electrons_per_atom": 9.3, "centre_eV": -3.84, "lower_mark_eV": -6.0, "upper_mark_eV": -2.7}, "Ni 3d": {"electrons_per_atom": 8.7, "centre_eV": -1.68, "lower_mark_eV": -4.1, "upper_mark_eV": -0.5}, "C 2p": {"electrons_per_atom": 2.2, "centre_eV": -6.31, "lower_mark_eV": -9.8, "upper_mark_eV": -2.4}, "N 2p": {"electrons_per_atom": 3.2, "centre_eV": -6.12, "lower_mark_eV": -9.5, "upper_mark_eV": -2.7}, "H 1s": {"electrons_per_atom": 0.6, "centre_eV": -7.36, "lower_mark_eV": -9.3, "upper_mark_eV": -5.2}, "S 3p": {"electrons_per_atom": 4.3, "centre_eV": -3.58, "lower_mark_eV": -7.0, "upper_mark_eV": -1.5}}, "states_at_the_fermi_level_per_eV_per_atom": 0.097, "mean_states_per_eV_per_atom_in_ranges_from_the_fermi_level": {"−1.5 to 0 eV": 0.21, "−0.3 to 0 eV": 0.26, "0 to 0.3 eV": 0.15, "0 to 1.5 eV": 0.13}, "shares_at_the_fermi_level_percent": {"Cu 3d": 34, "N 2p": 20, "Ni 3d": 16, "S 3p": 15, "C 2p": 7, "the rest": 7}, "states_at_the_fermi_level_per_eV_per_atom_of_its_element": {"Cu 3d": 0.73, "Ni 3d": 0.34, "C 2p": 0.019, "N 2p": 0.11, "H 1s": 0.003, "S 3p": 0.083}}, "ground_state": {"method": "r²SCAN+rVV10", "program": "our DFT code", "energy_above_hull_meV_per_atom": 255, "magnetic_order": "ferromagnetic", "kind_of_order_is_decided_in_this_method": false}, "notes_on_the_results": {"notes": ["Within 1.5 eV of the Fermi level the density of states, per eV and atom and averaged over about 0.1 eV, is highest (0.90) at −0.70 eV. It stays above half of that from −0.83 to −0.63 eV. Unaveraged, it is under 0.002, as in a gap or a very light band, from about +0.32 to +1.02 eV.", "The remaining notes are on the crystal's structure and ground state.", "The magnetic order is undecided, since the lowest states are too close to rank with confidence.", "The ground state's Fermi level lies about 0.3 eV below a gap of about 0.7 eV, with 2 holes between them for every 44 atoms."]}, "run_times": {"this_property": ["Our DFT code, r²SCAN+rVV10 single point with density of states (44 atoms, 108 k-points, 400-point k-mesh for the density of states, spin-polarised): 2.7 min on 16 vCPUs (AMD EPYC)."]}}